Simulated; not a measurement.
{"formula": "La3NiAl5", "space_group": "P-62m", "property": "electric field gradients and quadrupole couplings", "method": {"name": "r²SCAN", "program": "our DFT code", "known_error": "In our tests on 74 crystals, 83 quadrupole couplings of various elements lay typically 10% from the measured ones, and within 25% four times in five, though small ones can be far off."}, "notes": ["The gradients are for atoms at rest. Vzz is the tensor's principal value of largest size. A coupling is the size of eQVzz/h, for the isotope's tabulated quadrupole moment Q (Stone, IAEA, INDC(NDS)-0833, 2021). A site's number counts its element's sites in the structure's order.", "The gradient at Ni is less sure than the known error says. In our repeats of gradients over 0.3 × 10²¹ V/m² that passed our other checks, our DFT code's and VASP's sizes differed by over a quarter at 17 of 48 sites of Ni and 12 of 44 of Ir, against 4% of all others."], "caution": "Some of these results are doubtful; see the notes after them.", "values": {"sites": {"La": {"Vzz_1e21_V_per_m2": -5.22, "asymmetry": 0.38, "isotope": "139La", "quadrupole_coupling_size_MHz": 26.0, "highest_NQR_line_MHz": 5.48}, "Ni": {"Vzz_1e21_V_per_m2": 3.2, "asymmetry": 0.0, "isotope": "61Ni", "quadrupole_coupling_size_MHz": 12.5, "highest_NQR_line_MHz": 6.27}, "Al1": {"Vzz_1e21_V_per_m2": -2.79, "asymmetry": 0.0, "Vzz_axis": "along c", "isotope": "27Al", "quadrupole_coupling_size_MHz": 9.9, "highest_NQR_line_MHz": 2.97}, "Al2": {"Vzz_1e21_V_per_m2": 1.12, "asymmetry": 0.89, "Vzz_axis": "at right angles to c", "isotope": "27Al", "quadrupole_coupling_size_MHz": 3.96, "highest_NQR_line_MHz": 1.07}}}, "structure": {"cell": {"a": 7.246, "c": 4.539}, "sites": [["La", "3f", 0.3978, 0, 0], ["Ni", "1a", 0, 0, 0], ["Al", "2d", "1/3", "2/3", 0.5], ["Al", "3g", 0.7759, 0, 0.5]], "relaxed_in": "r²SCAN", "starting_structure": "a guess, made by putting other elements into a known structure and scaling its cell"}, "ground_state": {"method": "r²SCAN", "program": "our DFT code", "energy_above_hull_meV_per_atom": 95, "magnetic_order": "none"}, "notes_on_the_results": {"notes": ["By Löwdin's projections, Al1's p orbital along the axis of Vzz holds 0.85 electrons, and the two across it 0.68 each on average; Al2's p orbital along the axis of Vzz holds 0.68 electrons, and the two across it 0.79 each on average. These counts move charge from anions to cations, so they compare only between sites with like neighbours, and to about 0.03 electron. In our tests an imbalance of under 0.2 electron followed the gradient poorly.", "At La and Ni, a coarser mesh of k-points may change the gradient by up to a quarter, or by 0.04 × 10²¹ V/m² where it is small.", "Where the asymmetry is near 1, Vzz's sign and axis say little."]}, "run_times": {"this_property": ["Our DFT code, r²SCAN single point with electric field gradients (9 atoms, 2,592 k-points): 22 s on 16 vCPUs (AMD EPYC).", "Our DFT code, r²SCAN single point with electric field gradients (9 atoms, 1,134 k-points): 29 s on 4 vCPUs (AMD EPYC).", "Our DFT code, r²SCAN single point (9 atoms, 539 k-points): 23 s on 4 vCPUs (AMD EPYC).", "Together these used 9.3 vCPU-minutes."]}}